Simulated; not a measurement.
{"formula": "MgHg3Se4", "space_group": "P-43m", "property": "point defect", "of": {"defect": "interstitial H"}, "method": {"name": "r²SCAN+rVV10 supercell at one k-point, searched from several starting structures in PBEsol, corrected for its size, and set against HSE06's band edges", "program": "VASP 6.6.1, with our DFT code for the band edges and the permittivity, and pydefect 0.10.1 for the correction", "known_error": "Hydrogen's levels were 0.07 eV from measured ones on average in eight semiconductors; formation energies were 0.5 eV off for Schottky and Frenkel pairs, nearly all in halides, and a like calculation of neutral oxygen vacancies was 0.8 eV off."}, "notes": ["Charges from +1 to −1 were calculated, in a supercell of 48 atoms whose images lie 10.5 Å apart. There, at one mean-value k-point, away from Γ, VASP relaxed eleven defect structures with PBEsol, and then, with r²SCAN+rVV10, the best at each charge that the defect held. A relaxation stops, often at its first step in the second functional, once it is predicted to gain under 4 meV more in the first or 8 meV in the second, and that gain is counted. One that runs out of steps may have up to 50 meV left. The size correction (after Kumagai and Oba) uses a static permittivity of 18.2, from our DFT code's perturbation theory with r²SCAN. That functional gives this crystal a direct gap of only 0.33 eV, so the permittivity is a rough one, from a coarse k-mesh that avoids the points of high symmetry.", "H₂ is taken as no richer than at 1000 K and 1 bar, and all else is at 0 K.", "The remaining notes are on the crystal's structure and ground state.", "The ground state's two gaps alone don't show whether spin–orbit coupling has inverted the bands."], "caution": "Some of these results are doubtful; see the notes after them.", "values": {"host_band_gap_eV": 0.77, "stable_charges": [1, 0], "transition_levels": [{"charges": "+1/0", "above_valence_band_eV": 0.76, "below_conduction_band_eV": 0.0, "kind": "shallow donor"}], "formation_energy_with_fermi_level_at_valence_band_top_eV": {"+1": 0.45, "0": 1.21}, "formation_energy_with_fermi_level_in_mid_gap_eV": 0.83, "growth_for_these_energies": {"favours_the_defect": "most", "chemical_potentials_from_elements_at_0_K_eV": {"H": -0.71}, "in_equilibrium_with": ["H₂ gas at 1000 K and 1 bar"]}}, "structure": {"cell": {"a": 6.089}, "sites": [["Mg", "1a", 0, 0, 0], ["Hg", "3c", 0, 0.5, 0.5], ["Se", "4e", 0.2437, 0.2437, 0.2437]], "relaxed_in": "r²SCAN+rVV10", "starting_structure": "a calculated one, made by putting other elements into a structure from the Materials Project or the Crystallography Open Database and relaxing it with the learned potential PET-OMat"}, "ground_state": {"method": "r²SCAN+rVV10", "program": "our DFT code", "energy_above_hull_meV_per_atom": 37, "magnetic_order": "none"}, "notes_on_the_results": {"notes": ["Aligned by the mean electrostatic potential, HSE06's valence-band top lies 0.25 eV below r²SCAN+rVV10's, and its conduction-band bottom 0.24 eV above r²SCAN+rVV10's, whose gap is 0.28 eV with the supercell's settings. These values leave out spin–orbit coupling, which narrows the ground state's gap by 0.10 eV. Unless it is said below, a deep level stays put while those edges move, so its depth changes by that edge's shift.", "The level (+1/0) is shallow: no deeper state of its electron was found by a search that began in PBEsol, and a hydrogen-like model with a calculated band mass of 0.072 free-electron masses binds it by under 0.01 eV.", "At a charge of +1, it has 1 Se at 1.49 Å, and one Hg atom has moved 0.8 Å away from it.", "With the Fermi level at the valence-band top, the formation energy is 3.49 eV at a charge of −1. By these runs that charge is never stable, and in a larger cell the defect may not keep it.", "Only its likeliest places were calculated, so a lower one may have been missed. With so narrow a gap in r²SCAN the bands are far from parabolic, so the band mass is rough, and so is a shallow level's depth. Only the nearest neighbours are listed, so longer bonds may be left out.", "Another form of this crystal is 1 meV per atom lower, so this one may be unstable to a distortion that this supercell can't hold.", "The remaining notes are on the crystal's structure and ground state.", "In r²SCAN+rVV10, a gap as narrow as this crystal's is often half the real one, or less."]}, "run_times": {"this_property": ["Our DFT code, r²SCAN single point, 2 runs (8 atoms): 5 s (54 k-points) and 7 s (256 k-points) on 4 vCPUs (AMD EPYC).", "Our DFT code, r²SCAN single point with band energies, 3 runs (8 atoms, 5×5×5 k-mesh): from 6 s (bands at 2 k-points) to 10 s (bands at 36 k-points) on 4 vCPUs (AMD EPYC), summing to 25 s.", "Our DFT code, HSE06 single point with band energies (8 atoms, 5×5×5 k-mesh, bands at 1 k-point): 47 s on 16 vCPUs (AMD EPYC).", "Our DFT code, r²SCAN single point with band energies (8 atoms, 5×5×5 k-mesh, bands at 4 k-points): 7 s on 4 vCPUs (AMD EPYC).", "Our DFT code, r²SCAN DFPT permittivity and Born charges with their ground state (8 atoms, 32 k-points): 3.6 min on 4 vCPUs (AMD EPYC).", "Our DFT code, r²SCAN DFPT Γ-point phonons with their ground state (8 atoms, 32 k-points): 11 min on 4 vCPUs (AMD EPYC).", "pydefect, finite-size charge corrections, 13 runs: 2 to 4 s each on 4 vCPUs (AMD EPYC), summing to 38 s.", "Its runs, timed or not, include those on the perfect crystal, and any on an element, but not those behind its hull of competing phases."]}}